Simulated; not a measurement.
{"fragment": "H", "formula": "H", "covered_by": "dmap*, 4 in the cell, or 2.4 a nm²", "abbreviations": {"dmap": "1-dimethylamino-2-propoxide, C5H12NO"}, "face": "NiAl(110)", "about": "Part of a network of reactions for the thermal atomic layer deposition of NiAl on itself. The slab was cut from the crystal at rev-vdW-DF2's lattice (a = 2.881 Å), and is 6.2 Å thick, with its lowest 50% of atoms held and Al and Ni outermost. In rev-vdW-DF2 it had the lowest surface energy of 8 endings of 5 low-index faces that aren't polar, each in its smallest cell, at chemical potentials midway between those of the film's equilibria with its two neighbouring solids. In rev-vdW-DF2's tests of this slab with Cl, CO and an adatom, a finer k-mesh than the energies' moved an energy of adsorption by up to 0.02 eV (1.2%), a wider cell (where the site was the same) by 0.01 eV (1.1%), and more held layers by 0.04 eV (2.9%), where the percentages are of those energies' mean size.", "method": "Plane-wave PAW DFT in our DFT code. rev-vdW-DF2 made the structures and vibrations, from starts that learned potentials proposed, and r²SCAN+rVV10, optB88-vdW and RPBE are single points on those structures. optB88-vdW is close kin to rev-vdW-DF2, so their agreement shows little. RPBE has no dispersion, so it binds large fragments too weakly, to the slab and to each other. A star marks what is adsorbed. Energies are electronic, with no zero-point energy unless they say so. PET-MAD ran with D3 dispersion. The slab is Al56Ni56, with its lowest 56 atoms held, in a cell of 1.64 nm² by 25 Å, with a dipole correction. Its k-mesh is 2×2 shifted for structures and 3×3 for energies, which are extrapolated from a Gaussian smearing of 0.2 eV. Each energy had a search for lower electronic states. rev-vdW-DF2's also tested for a magnet, and the other methods have spin only where it found one. In a bond or a structure the slab's atoms are marked (s) and the layer's (l), and z is from the slab's highest atom under the layer alone. Atoms count as bonded within 1.22 times the sum of their covalent radii plus 0.1 Å, and hollows of different stacking aren't told apart. Wavenumbers are with the slab held still, so by the reduced mass the stretch of a bond to one of its atoms is too low, by up to about half where that atom is much the lighter. The layer is held still too, so the stretch of a heavy atom's bond to one of its light atoms can be several times too low. The layer's copies are spectators, and whatever the equation names is added to them. Every structure has that same count, which stay whole on the slab but are arranged anew, and its energy is taken against the layer alone, as its own search arranged it, which needn't be the lowest way. What is added can squeeze the spectators into the rest of a small cell, which can cost more than on a wide face at this coverage. Only a metal atom that is added, bare or in a complex, may bond to spectators, and not if one of its ligands is their like. Any other bond to one counts as another species, and so as another step. Whether such a layer would form, or last at a process's temperature, isn't tested here.", "the_layer_alone_in_rev-vdW-DF2": {"copies_by_their_bonds": {"N to 1 Al; O to 1 Al and 1 Ni": 2, "N to 1 Al; O to 1 Al": 1, "O to 2 Al": 1}}, "known_errors": ["Against 9 binding energies of H, O and small molecules on Ru, Rh and Ir, derived from measurements, the mean absolute error was 0.33 eV (29% of the mean size) in rev-vdW-DF2, 0.49 (43%) in r²SCAN+rVV10, 0.33 (29%) in optB88-vdW and 0.29 (25%) in RPBE. In rev-vdW-DF2, all of them were too strong. RPBE's error is mostly that of NH₃ and two alkanes, which it binds too weakly or not at all. In rev-vdW-DF2, 7 differences between them of over 0.2 eV (0.61 on average) were 25% off, and 100% had the right sign. So rev-vdW-DF2 missed our pass mark (0.2 eV and 25%, with differences under 50% off and 85% right in sign). Trends between faces are barely tested. No measured case had a halogen, a precursor or a large ligand, or was on Mo or a compound.", "That check is of clean faces. Among spectators only two values were checked, water's binding among O on Ru and CO's barrier to burning among O on Rh (with 0.44 of a layer, against the measured 0.5), and the mean absolute error was 0.18 eV (20% of the mean size) in rev-vdW-DF2, 0.33 (37%) in r²SCAN+rVV10, 0.18 (21%) in optB88-vdW and 0.27 (30%) in RPBE. These are too few for a pass.", "A lower arrangement may exist. A fragment that is no step's reactant has seldom had such a start.", "Of 161 random states and tops on covered faces, a search twice as long from another seed found one lower by over 0.1 eV for 29 (18%), by 1.12 eV at most, and only a higher one for 25. It found one for 1 of the 2 that had none.", "In 14 random cases with no spin in the narrower cells, VASP's r²SCAN+rVV10 gave the saddles' heights over their two ends within 0.008 eV of this program's on average (1.0% of their mean size), and 0.04 eV at worst."], "search": "The learned potential PET-MAD relaxed 70 starts, and then 48 changes to the lowest. Some were set aside, as a spectator broke up (9 starts). Another learned potential relaxed the lowest again. DFT relaxed 4 of the proposed structures.", "reaction": "0.5 H2(g) → H*", "its_energy_eV": {"covered": {"rev-vdW-DF2": -0.34, "r²SCAN+rVV10": -0.47, "optB88-vdW": -0.3, "RPBE": -0.18, "range": "0.29 eV, 90% of their mean size (0.17 eV without RPBE)", "signs": "agree"}, "clean": {"rev-vdW-DF2": -0.31, "r²SCAN+rVV10": -0.45, "optB88-vdW": -0.25, "RPBE": -0.18}}, "rise_from_the_clean_face_eV": {"rev-vdW-DF2": -0.04, "r²SCAN+rVV10": -0.02, "optB88-vdW": -0.06, "RPBE": 0.0, "range": "0.06 eV, of values near zero (0.04 eV without RPBE)", "signs": "too near zero to tell"}, "in_rev-vdW-DF2": {"bonded": "H to 2 Ni", "bonded_on_the_clean_face": "H to 1 Al and 2 Ni", "bonds_to_the_slab_Å": {"H1–Ni(s)": [1.65, 1.71]}, "bader_charge_e": -0.44, "work_function_eV": {"the_layer_alone": 2.89, "with_it": 2.86}, "wavenumbers_cm-1": "374 1009 1221", "to_the_nearest_spectators_Å": ["H1–H(l) 2.48", "H1–H(l) 2.59", "H1–H(l) 4.26"], "structure_Å": "H1 0.00 0.00 0.36; Ni(s) -0.99 -0.97 -0.64; Ni(s) 1.13 0.73 -0.59; H(l) 0.07 0.23 2.83; H(l) -0.32 -1.62 2.35; H(l) 3.60 1.43 2.15"}, "notes": ["Some of the clean face's values are from a cell of another width."], "run_times": ["a search for a fragment's layers with the learned potential PET-MAD (283 atoms): 6,608 s on 16 vCPUs (AMD EPYC).", "anneals by molecular dynamics, and relaxations with a learned potential, and not DFT (188 atoms): 114 s on one shared H100.", "relaxations with a learned potential, and not DFT, 2 runs (188 to 189 atoms): 2 to 3 s each on one shared H100.", "rev-vdW-DF2 relaxation of a slab in our DFT code, 9 runs (188 to 189 atoms): 220 to 961 s each on 16 vCPUs (AMD EPYC, Intel Xeon).", "rev-vdW-DF2 single point on a slab in our DFT code, with a search for lower electronic states, 6 runs (188 to 189 atoms): 45 to 2,565 s each on 16 vCPUs (AMD EPYC, Intel Xeon).", "a search for a fragment's poses with the learned potential PET-MAD (113 atoms): 78 s on 16 vCPUs (Intel Xeon).", "a search for a fragment's poses among spectators with the learned potential PET-MAD (189 atoms): 1,033 s on 16 vCPUs (AMD EPYC).", "r²SCAN+rVV10 single point on a slab in our DFT code, with a search for lower electronic states, 3 runs (188 to 189 atoms): 311 to 703 s each on 16 vCPUs (AMD EPYC, Intel Xeon).", "optB88-vdW single point on a slab in our DFT code, with a search for lower electronic states, 3 runs (188 to 189 atoms): 136 to 238 s each on 16 vCPUs (Intel Xeon).", "RPBE single point on a slab in our DFT code, with a search for lower electronic states, 3 runs (188 to 189 atoms): 100 to 267 s each on 16 vCPUs (AMD EPYC, Intel Xeon).", "rev-vdW-DF2 force constants of an adsorbate by finite differences in our DFT code (189 atoms): 551 s on 16 vCPUs (Intel Xeon)."]}